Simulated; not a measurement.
{"title": "HF turning OH into H₂O, on hydroxylated α-Al₂O₃(0001), with 15.3 bridging OH per nm²", "sort": "an anion's removal by an acid", "process": "chemical etching, by neutral molecules or atoms in a vacuum, with no ions, light or solvent", "equation": "*Al + *OH + HF(g) → *Al–F + H₂O(g)", "notation": "A star marks an atom that is bound to the rest of the solid, a dot a dangling bond, and (g) one molecule or atom in the gas.", "surface": "hydroxylated α-Al₂O₃(0001), with 15.3 bridging OH per nm².", "molecules": ["HF, hydrogen fluoride"], "series": [{"series": "A molecule parts over two of the surface's atoms (the proton's relay: none; the surface: hydroxylated α-Al₂O₃(0001), with 15.3 bridging OH per nm²; the atoms to which its halves are drawn: Al and OH)", "what_changes": "the etchant", "here": "HF"}, {"series": "A molecule parts over two of the surface's atoms (the etchant: HF; the surface: hydroxylated α-Al₂O₃(0001), with 15.3 bridging OH per nm²; the atoms to which its halves are drawn: Al and OH)", "what_changes": "the proton's relay", "here": "none"}, {"series": "A molecule parts over two of the surface's atoms (the etchant: HF; the proton's relay: none; the atoms to which its halves are drawn: a cation and OH)", "what_changes": "the surface and its site", "here": "hydroxylated α-Al₂O₃(0001), with 15.3 bridging OH per nm²; Al and OH"}], "method": {"slab": "The slab was cut from the bulk crystal, with 4 Al–O₃–Al layers, of which the lowest is held. Each outer Al was replaced by three H. Its back is bare and relaxed. For this record DFT relaxed all but the 35 held atoms of the slab's 154 (Al₄₉H₂₁O₈₄), in a periodic cell of 12.58 by 12.58 Å at 120° (1.37 nm²) that is 22.5 Å high.", "dft": "Plane-wave PAW DFT, with a cutoff of 570 eV (around which the plane waves fade out), the Γ point alone, Gaussian smearing of 0.01 eV and a dipole correction. Each gas is one molecule in a box, at the same cutoff. Structures were converged on r²SCAN+rVV10's own forces, to 0.03 eV/Å unless a doubt says otherwise, by our optimiser, in which a learned potential only chooses the next point. Each energy is then a single point with a search for lower electronic states, magnetic ones included. The values in HSE06-D3(BJ), rev-vdW-DF2, RPBE and ωB97M-V are such single points on r²SCAN+rVV10's structures, and not those methods' own minima or saddles. RPBE has no dispersion term, so can put a state that dispersion binds, as it does a large adsorbed molecule, far too high.", "search": "Paths were searched with the potential PET-MAD (PET-MAD-S 1.6, learned from r²SCAN without spin), with D3(BJ) added. From 12 choices of reacting atoms it relaxed 240 poses with the bonds half made, tried to climb from 13 of them to saddles, and drove the bonds from 30 other starts, and found 29 paths, repeats included. The choices were of these sorts: over two bonded atoms; over two atoms that aren't bonded. 4 of the lowest paths were then tried in DFT. The record gives one that runs downhill from the gas if there is one, and otherwise the lowest, preferring those without side reactions. Each saddle has a negative curvature in DFT, and was followed down on both sides. A lower path, or another reaction altogether, may exist. Any barrier between the gas and the path's start wasn't searched for in DFT. Beside those counts, a second search from 32 new starts, with another learned potential, offered DFT one further path. The lowest product was also sought by a second search, from new starts.", "zero_point_terms": "They are harmonic, from the vibrations of 19 atoms at and around the reacting bonds, with all the others held.", "warnings": "The optimiser's points go through the program's interface for dynamics, which can warn of a trajectory's energy whenever the search jumps to an unrelated structure. A real change of electronic state at a given structure shows against its single point, and is then listed as a doubt."}, "known_errors": ["This sort of step hasn't been checked against measurements. Where 17 saddles from the same search were set against experiments, mostly for small molecules on silicon and metals, r²SCAN+rVV10's energy from the gas was off by 0.38 eV on average (70% of their mean size), and too low in 16.", "In a random 44 steps with a whole barrier, a harder search from another seed moved that by a mean 0.04 eV (3%), and lowered no highest saddle by over 0.05 eV, but in two it found only a barrier 0.3 or 0.5 eV (5 or 48%) higher. Of eight with a partial or stray path, it lowered one by 1.05 eV (75% of those barriers' mean). Of 11 with no barrier, it gave a saddle in one. ", "Energies are electronic ones, extrapolated to no smearing, with no zero-point, thermal or entropy terms and no spin–orbit coupling. They hold for this slab and coverage, and the slab's size wasn't varied for this case."], "doubts": ["Some of these results are doubtful; see the notes after them."], "reacting_bonds": {"mechanism_searched": "The molecule's F goes to Al. Its H goes to OH, which leaves as H₂O.", "site_and_mechanism": "over two bonded atoms", "bonds_to_form": ["Al106–F155", "O132–H156"], "bonds_to_break": ["F155–H156"], "bonds_free_to_break_or_stay": ["O132–Al104", "O132–Al106"]}, "outcome": "One saddle was found on the path.", "values": [{"quantity": "barrier", "definition": "The energy of the saddle less that of the path's start.", "eV": {"r²SCAN+rVV10": 2.04, "HSE06-D3(BJ)": 1.95, "rev-vdW-DF2": 1.83, "RPBE": 1.5, "ωB97M-V": 2.1}, "agreement": "The slab's 4 methods with dispersion span 0.27 eV, or 13% of r²SCAN+rVV10's value.", "zero_point_term_to_add_eV": {"r²SCAN+rVV10": -0.03}}, {"quantity": "saddle's energy from the gas", "definition": "The energy of the saddle less that of the reactants apart. It's negative where the saddle lies below the gas's level.", "eV": {"r²SCAN+rVV10": 1.08, "HSE06-D3(BJ)": 1.06, "rev-vdW-DF2": 0.94, "RPBE": 0.94, "ωB97M-V": 1.26}, "agreement": "The slab's 4 methods with dispersion agree on the sign, and span 0.32 eV, or 30% of r²SCAN+rVV10's value. RPBE, without dispersion, has the same sign as r²SCAN+rVV10.", "zero_point_term_to_add_eV": {"r²SCAN+rVV10": 0.06}}, {"quantity": "reverse barrier", "definition": "The energy of the saddle less that of the path's end.", "eV": {"r²SCAN+rVV10": 2.34, "HSE06-D3(BJ)": 2.22, "rev-vdW-DF2": 2.11, "RPBE": 1.95, "ωB97M-V": 2.42}, "agreement": "The slab's 4 methods with dispersion span 0.31 eV, or 13% of r²SCAN+rVV10's value.", "zero_point_term_to_add_eV": {"r²SCAN+rVV10": -0.02}}, {"quantity": "adsorption energy", "definition": "The energy of the path's start less that of the reactants apart. It's negative where the gas binds, before it reacts. Only places near the reacting sites were searched.", "eV": {"r²SCAN+rVV10": -0.95, "HSE06-D3(BJ)": -0.89, "rev-vdW-DF2": -0.9, "RPBE": -0.57, "ωB97M-V": -0.84}, "agreement": "The slab's 4 methods with dispersion agree on the sign, and span 0.11 eV, or 12% of r²SCAN+rVV10's value. RPBE, without dispersion, has the same sign as r²SCAN+rVV10.", "zero_point_term_to_add_eV": {"r²SCAN+rVV10": 0.09}}, {"quantity": "reaction energy", "definition": "The energy of the products apart less that of the reactants apart. It's negative where the step releases energy. The surface after was relaxed from this path's end, and may not be in its lowest form.", "eV": {"r²SCAN+rVV10": -0.68, "HSE06-D3(BJ)": -0.61, "rev-vdW-DF2": -0.64, "RPBE": -0.77, "ωB97M-V": -0.63}, "agreement": "The slab's 4 methods with dispersion agree on the sign, and span 0.07 eV, or 10% of r²SCAN+rVV10's value. RPBE, without dispersion, has the same sign as r²SCAN+rVV10.", "zero_point_term_to_add_eV": {"r²SCAN+rVV10": -0.02}}, {"quantity": "reaction energy to the lowest product found", "definition": "The same equation's energy, to the lowest product of a separate search over sites and conformers, which a learned potential proposed and DFT relaxed. No path to that product was calculated. This case's series take this value. Its route or site: over two bonded atoms. In it Al103 is bonded to O95, O84, O89, O131, O124 and F155; Al106 is bonded to F155, O120, O132, O96, O85 and O84; F155 is bonded to Al106 and Al103.", "eV": {"r²SCAN+rVV10": -0.74, "HSE06-D3(BJ)": -0.66, "rev-vdW-DF2": -0.7, "RPBE": -0.83, "ωB97M-V": -0.69}, "agreement": "The slab's 4 methods with dispersion agree on the sign, and span 0.08 eV, or 11% of r²SCAN+rVV10's value. RPBE, without dispersion, has the same sign as r²SCAN+rVV10."}, {"quantity": "reaction energy before anything leaves", "definition": "The energy of the path's end less that of the reactants apart.", "eV": {"r²SCAN+rVV10": -1.25, "HSE06-D3(BJ)": -1.16, "rev-vdW-DF2": -1.17, "RPBE": -1.02, "ωB97M-V": -1.16}, "agreement": "The slab's 4 methods with dispersion agree on the sign, and span 0.09 eV, or 7% of r²SCAN+rVV10's value. RPBE, without dispersion, has the same sign as r²SCAN+rVV10.", "zero_point_term_to_add_eV": {"r²SCAN+rVV10": 0.08}}, {"quantity": "desorption energy of what leaves", "definition": "The energy of the products apart less that of the path's end. It includes the surface's relaxation afterwards, and no barrier to it was searched for.", "eV": {"r²SCAN+rVV10": 0.58, "HSE06-D3(BJ)": 0.55, "rev-vdW-DF2": 0.53, "RPBE": 0.24, "ωB97M-V": 0.53}, "agreement": "The slab's 4 methods with dispersion agree on the sign, and span 0.05 eV, or 9% of r²SCAN+rVV10's value. RPBE, without dispersion, has the same sign as r²SCAN+rVV10.", "zero_point_term_to_add_eV": {"r²SCAN+rVV10": -0.11}}], "rate_constants": {"about": "log₁₀ of rates in s⁻¹ over one saddle at one site, by harmonic transition-state theory. Each takes its method's energies, and r²SCAN+rVV10's quantum vibrations of the atoms that the zero-point terms cover, with those under 50 cm⁻¹ raised to that. The spread is that of the methods with dispersion. It isn't the whole error, since tunnelling, other paths, anharmonic motion and the other atoms' entropy are left out. None is given where a barrier is too low for the theory, or from a molecule that the method binds by under 3kT. They haven't been checked against measurements, and aren't rates of growth or etching.", "tables": [{"of": "From the gas over the saddle. It's for a free site and an ideal gas at 1 Torr, and holds while adsorbed molecules mostly desorb again. None is given where they would mostly fill the site.", "rates": [{"celsius": 250, "log10_per_second": {"r²SCAN+rVV10": -7.8, "HSE06-D3(BJ)": -7.6, "rev-vdW-DF2": -6.4, "RPBE": -6.4, "ωB97M-V": -9.5}, "spread_in_decades": 3.1}, {"celsius": 600, "log10_per_second": {"r²SCAN+rVV10": -3.5, "HSE06-D3(BJ)": -3.3, "rev-vdW-DF2": -2.6, "RPBE": -2.6, "ωB97M-V": -4.5}, "spread_in_decades": 1.9}]}, {"of": "From the path's start over the saddle. The molecule can desorb instead, so this doesn't rank gases by how readily they react.", "rates": [{"celsius": 25, "log10_per_second": {"r²SCAN+rVV10": -21.1, "HSE06-D3(BJ)": -19.6, "rev-vdW-DF2": -17.6, "RPBE": -12.1, "ωB97M-V": -22.2}, "spread_in_decades": 4.6}, {"celsius": 250, "log10_per_second": {"r²SCAN+rVV10": -6.3, "HSE06-D3(BJ)": -5.4, "rev-vdW-DF2": -4.3, "RPBE": -1.2, "ωB97M-V": -6.9}, "spread_in_decades": 2.6}, {"celsius": 600, "log10_per_second": {"r²SCAN+rVV10": 1.6, "HSE06-D3(BJ)": 2.1, "rev-vdW-DF2": 2.7, "RPBE": 4.6, "ωB97M-V": 1.2}, "spread_in_decades": 1.5}]}, {"of": "Backwards from the path's end over the saddle. The molecule can desorb instead, so this doesn't rank gases by how readily they react.", "rates": [{"celsius": 25, "log10_per_second": {"r²SCAN+rVV10": -26.8, "HSE06-D3(BJ)": -24.7, "rev-vdW-DF2": -22.9, "RPBE": -20.3, "ωB97M-V": -28.2}, "spread_in_decades": 5.3}, {"celsius": 250, "log10_per_second": {"r²SCAN+rVV10": -10.0, "HSE06-D3(BJ)": -8.9, "rev-vdW-DF2": -7.8, "RPBE": -6.3, "ωB97M-V": -10.9}, "spread_in_decades": 3.1}, {"celsius": 600, "log10_per_second": {"r²SCAN+rVV10": -1.2, "HSE06-D3(BJ)": -0.5, "rev-vdW-DF2": 0.1, "RPBE": null, "ωB97M-V": -1.7}, "spread_in_decades": 1.8}]}]}, "notes": ["Where two minima follow each other on the path, the saddle between them wasn't located. They can differ in conformation or in bonding."], "states": {"about": "All of these are r²SCAN+rVV10's, unless a key names another method. An atom's number is its place in the cell, and a bonded neighbour is any atom within about 1.3 times the sum of the covalent radii, which at a saddle can be a mere contact. Energies count from the surface before the step, with any arriving gas far away. An imaginary wavenumber is from DFT's curvature along a direction that the optimiser's model gave, so its size is a lower limit. Stiff vibrations are the harmonic ones above 1300 cm⁻¹, of the atoms around the reacting bonds alone. A slab's gap and edges are those of the whole thin slab at its k-points, surface states and underside included, so they aren't the material's own. Where a molecule has no bound empty level, its LUMO is a state of its box. The dipole is the whole cell's, and is positive where its positive end is on top.", "in_order": [{"state": "the surface before the step", "is": "a minimum", "lengths_Å": {"O132–Al104": 1.93, "O132–Al106": 1.82}, "stiff_vibrations_per_cm": [3615, 3838, 3840, 3895, 3895], "bonded_neighbours_Å": {"Al104": "O96 1.88, O90 1.89, O78 1.89, O132 1.93, O125 1.93, O118 1.94", "Al106": "O132 1.82, O120 1.82, O117 1.83, O96 1.91, O85 1.94, O84 1.95", "O132": "H148 0.97, Al106 1.82, Al104 1.93"}, "bader_charges_e": {"Al104": 2.6, "Al106": 2.6, "O132": -1.5}, "gap_eV": {"r²SCAN+rVV10": 5.0, "HSE06-D3(BJ)": 5.69}, "band_edges_from_the_vacuum_eV": {"r²SCAN+rVV10": {"highest_filled": -5.57, "lowest_empty": -0.57}, "HSE06-D3(BJ)": {"highest_filled": -6.32, "lowest_empty": -0.63}}, "dipole_e_Å": 0.84}, {"state": "the arriving gas", "is": "a molecule of HF", "lengths_Å": {"F155–H156": 0.92}, "stiff_vibrations_per_cm": [4095], "bonded_neighbours_Å": {"F155": "H156 0.92", "H156": "F155 0.92"}, "bader_charges_e": {"F155": -0.72, "H156": 0.72}, "homo_lumo_gap_eV": {"r²SCAN+rVV10": 9.73, "HSE06-D3(BJ)": 10.74}}, {"state": "the path's start", "is": "a minimum", "energy_eV": -0.95, "lengths_Å": {"Al106–F155": 3.84, "O132–H156": 1.38, "F155–H156": 1.02, "O132–Al104": 2.0, "O132–Al106": 1.85}, "stiff_vibrations_per_cm": [1356, 2303, 3493, 3751, 3784, 3840, 3895], "bonded_neighbours_Å": {"Al104": "O90 1.87, O78 1.88, O96 1.88, O118 1.92, O125 1.92, O132 2.00", "Al106": "O120 1.82, O117 1.82, O132 1.85, O96 1.91, O84 1.92, O85 1.92", "O132": "H148 0.98, Al106 1.85, Al104 2.00", "F155": "H156 1.02", "H156": "F155 1.02"}, "bader_charges_e": {"Al104": 2.6, "Al106": 2.6, "O132": -1.47, "F155": -0.79, "H156": 0.71, "sum over the atoms from the gas": -0.08}, "gap_eV": {"r²SCAN+rVV10": 5.24, "HSE06-D3(BJ)": 5.97}, "dipole_e_Å": 0.46}, {"state": "the saddle", "is": "a saddle", "energy_eV": 1.08, "lengths_Å": {"Al106–F155": 2.63, "O132–H156": 1.0, "F155–H156": 1.5, "O132–Al104": 3.86, "O132–Al106": 4.27}, "angles_deg": {"H156–F155–Al106": 121, "O132–Al106–F155": 32, "F155–H156–O132": 161, "Al104–O132–H156": 79, "Al106–O132–H156": 46}, "imaginary_wavenumber_per_cm": 115, "stiff_vibrations_per_cm": [1707, 2929, 3088, 3480, 3559, 3707, 3843], "bonded_neighbours_Å": {"Al104": "O90 1.78, O96 1.84, O118 1.85, O78 1.85, O125 1.92", "Al106": "O120 1.78, O117 1.78, O84 1.83, O85 1.90, O96 1.90", "O132": "H148 0.97, H156 1.00", "F155": "none", "H156": "O132 1.00"}, "bader_charges_e": {"Al104": 2.58, "Al106": 2.58, "O132": -1.25, "F155": -0.84, "H156": 0.66}, "gap_eV": {"r²SCAN+rVV10": 5.42, "HSE06-D3(BJ)": 6.25}, "dipole_e_Å": -0.03}, {"state": "intermediate 1", "is": "a minimum", "energy_eV": -0.86, "lengths_Å": {"Al106–F155": 1.78, "O132–H156": 0.96, "F155–H156": 2.26, "O132–Al104": 4.42, "O132–Al106": 4.09}, "other_bonds_since_the_reactants": "Al104–F155 formed"}, {"state": "the path's end", "is": "a minimum", "energy_eV": -1.25, "lengths_Å": {"Al106–F155": 1.78, "O132–H156": 0.96, "F155–H156": 4.27, "O132–Al104": 4.32, "O132–Al106": 5.27}, "stiff_vibrations_per_cm": [1680, 3458, 3616, 3840, 3841, 3870, 3901], "bonded_neighbours_Å": {"Al104": "O90 1.86, O96 1.88, O78 1.88, O118 1.90, O125 1.93, F155 1.91", "Al106": "F155 1.78, O120 1.81, O117 1.82, O96 1.90, O84 1.92, O85 1.92", "O132": "H156 0.96, H148 0.98", "F155": "Al106 1.78, Al104 1.91", "H156": "O132 0.96"}, "bader_charges_e": {"Al104": 2.61, "Al106": 2.6, "O132": -1.19, "F155": -0.91, "H156": 0.56}, "gap_eV": {"r²SCAN+rVV10": 5.18, "HSE06-D3(BJ)": 5.9}, "dipole_e_Å": 0.49, "other_bonds_since_the_reactants": "Al104–F155 formed"}, {"state": "the surface after the step", "is": "a minimum", "lengths_Å": {"Al106–F155": 1.79}, "stiff_vibrations_per_cm": [3837, 3840, 3883, 3906], "bonded_neighbours_Å": {"Al104": "O90 1.86, O96 1.87, O78 1.87, O118 1.92, O125 1.93, F155 1.92", "Al106": "F155 1.79, O120 1.81, O117 1.82, O96 1.90, O85 1.92, O84 1.92", "F155": "Al106 1.79, Al104 1.92"}, "bader_charges_e": {"Al104": 2.6, "Al106": 2.6, "F155": -0.92}, "gap_eV": {"r²SCAN+rVV10": 5.12, "HSE06-D3(BJ)": 5.82}, "band_edges_from_the_vacuum_eV": {"r²SCAN+rVV10": {"highest_filled": -5.72, "lowest_empty": -0.59}, "HSE06-D3(BJ)": {"highest_filled": -6.48, "lowest_empty": -0.65}}, "dipole_e_Å": 0.73, "other_bonds_since_the_reactants": "Al104–F155 formed"}, {"state": "the leaving gas", "is": "a molecule of H₂O", "lengths_Å": {"O132–H156": 0.96}, "stiff_vibrations_per_cm": [1642, 3811, 3912], "bonded_neighbours_Å": {"O132": "H156 0.96, H148 0.96", "H156": "O132 0.96"}, "bader_charges_e": {"O132": -1.14, "H156": 0.57}, "homo_lumo_gap_eV": {"r²SCAN+rVV10": 7.22, "HSE06-D3(BJ)": 7.97}}]}, "structures": {"about": "Positions in Å of the reacting groups and the atoms that hold them, with the vacuum along +z. The minima and saddles are r²SCAN+rVV10's. The slab is periodic in its plane, so two bonded atoms may be printed a cell apart.", "the path's start": "O78 11.95 3.22 10.47; O84 12.85 -1.44 10.46; O85 13.69 0.96 10.47; O90 9.19 2.52 10.45; O96 11.19 0.48 10.48; Al104 10.76 2.08 11.37; Al106 12.57 0.00 11.70; O117 11.44 -1.10 12.61; O118 10.52 3.55 12.58; O120 14.10 -0.46 12.56; O125 9.61 1.11 12.57; O132 12.21 1.55 12.63; H148 12.96 2.18 12.61; F155 11.18 1.84 14.77; H156 11.69 1.65 13.91", "the saddle": "O78 11.97 3.21 10.44; O84 12.84 -1.47 10.42; O85 13.65 0.97 10.52; O90 9.15 2.54 10.42; O96 11.22 0.53 10.50; Al104 10.68 2.13 11.23; Al106 12.59 -0.14 11.64; O117 11.39 -1.12 12.52; O118 10.74 3.38 12.60; O120 14.07 -0.43 12.59; O125 9.67 1.11 12.52; O132 12.23 2.82 14.70; H148 12.97 2.99 14.09; F155 12.33 0.41 14.20; H156 12.22 1.82 14.69", "the path's end": "O78 11.95 3.21 10.46; O84 12.85 -1.44 10.46; O85 13.68 0.96 10.47; O90 9.19 2.52 10.46; O96 11.18 0.48 10.47; Al104 10.75 2.08 11.37; Al106 12.55 0.01 11.70; O117 11.44 -1.10 12.61; O118 10.57 3.51 12.59; O120 14.08 -0.41 12.58; O125 9.60 1.10 12.58; O132 11.93 4.04 15.03; H148 12.57 4.19 14.30; F155 12.14 1.51 12.56; H156 11.49 4.89 15.09"}, "notes_on_the_results": {"doubts": ["Another proposed path, which might be lower, came to nothing in DFT. It reacted in another way first."]}, "run_times": ["search for the step's paths with the learned potential PET-MAD and D3(BJ), 2 runs (156 atoms): 2,620 to 4,931 s each on 16 vCPUs (AMD EPYC, Intel Xeon).", "starts for a second search with the learned potential PET-MAD and D3(BJ), 2 runs (156 atoms): 343 to 350 s each on 8 vCPUs (AMD EPYC).", "searches for saddles and their ends with a learned potential, and not DFT, 2 runs (156 atoms): 24 to 32 s each on one shared H100.", "single points on a second search's paths with the learned potential PET-MAD and D3(BJ), 2 runs (156 atoms): 141 to 336 s each on 4 vCPUs (AMD EPYC).", "r²SCAN+rVV10 relaxation, with the learned potential PET-MAD choosing the steps, 14 runs (153 to 156 atoms): 34 to 123 s each on 16 vCPUs (AMD EPYC, Intel Xeon).", "r²SCAN+rVV10 single point, with a search for lower electronic states, 18 runs (153 to 156 atoms): 43 to 147 s each on 16 vCPUs (AMD EPYC, Intel Xeon).", "r²SCAN+rVV10 relaxation of a molecule in the DFT code, with the learned potential PET-MAD choosing the steps, 3 runs (2 to 3 atoms): 11 to 19 s each on 8 vCPUs (AMD EPYC).", "r²SCAN+rVV10 single point of a molecule in the DFT code, with a search for lower electronic states, 3 runs (2 to 3 atoms): 14 to 17 s each on 8 vCPUs (AMD EPYC).", "r²SCAN+rVV10 search for saddles and their ends in the DFT code, with the learned potential PET-MAD choosing the steps, 2 runs (156 atoms): 2,430 to 4,099 s each on 16 vCPUs (AMD EPYC).", "search for the lowest product with the learned potential PET-MAD and D3(BJ) (156 atoms): 688 s on 16 vCPUs (AMD EPYC).", "first guesses at the step's saddles with the learned potential PET-MAD and D3(BJ) (156 atoms): 247 s on 16 vCPUs (Intel Xeon).", "relaxations with a learned potential, and not DFT (153 atoms): 29 s on one shared H100.", "checks of the proposed structures with the learned potential PET-MAD and D3(BJ) (156 atoms): 41 s on 8 vCPUs (Intel Xeon).", "relaxations with the learned potential PET-MAD and D3(BJ) (153 atoms): 83 s on 8 vCPUs (AMD EPYC).", "rev-vdW-DF2 single point of a molecule in the DFT code, with a search for lower electronic states, 3 runs (2 to 3 atoms): 9 to 36 s each on 8 vCPUs (AMD EPYC, Intel Xeon).", "RPBE single point of a molecule in the DFT code, with a search for lower electronic states, 3 runs (2 to 3 atoms): 6 to 11 s each on 8 vCPUs (AMD EPYC).", "HSE06-D3(BJ) single point of a molecule in the DFT code, with a search for lower electronic states, 3 runs (2 to 3 atoms): 12 to 39 s each on 8 vCPUs (AMD EPYC, Intel Xeon).", "ωB97M-V single point of a molecule in the DFT code, with a search for lower electronic states, 3 runs (2 to 3 atoms): 30 to 97 s each on 8 vCPUs (AMD EPYC, Intel Xeon).", "rev-vdW-DF2 single point, with a search for lower electronic states, 3 runs (153 to 156 atoms): 35 to 53 s each on 16 vCPUs (AMD EPYC, Intel Xeon).", "RPBE single point, with a search for lower electronic states, 3 runs (153 to 156 atoms): 22 to 32 s each on 16 vCPUs (AMD EPYC, Intel Xeon).", "HSE06-D3(BJ) single point, with a search for lower electronic states, 3 runs (153 to 156 atoms): 13 to 15 s each on one H200.", "ωB97M-V single point, with a search for lower electronic states, 3 runs (153 to 156 atoms): 20 to 23 s each on one H200.", "r²SCAN+rVV10 force constants by finite differences in the DFT code, 8 runs (153 to 156 atoms): 607 to 1,599 s each on 16 vCPUs (AMD EPYC, Intel Xeon).", "r²SCAN+rVV10 force constants by finite differences in the DFT code, 3 runs (2 to 3 atoms): 25 to 53 s each on 8 vCPUs (AMD EPYC).", "rev-vdW-DF2 single points on 4 structures in the DFT code, with a search for lower electronic states (156 atoms): 211 s on 16 vCPUs (Intel Xeon).", "RPBE single points on 4 structures in the DFT code, with a search for lower electronic states (156 atoms): 147 s on 16 vCPUs (Intel Xeon).", "HSE06-D3(BJ) single points on 4 structures in the DFT code, with a search for lower electronic states (156 atoms): 46 s on one H200.", "ωB97M-V single points on 4 structures in the DFT code, with a search for lower electronic states (156 atoms): 80 s on one H200."]}